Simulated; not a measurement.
{"formula": "K3TlTh2S6", "space_group": "C2/m", "property": "refractive index and optical absorption", "method": {"name": "r²SCAN+rVV10 by independent particles, moved to HSE06's gap, without excitons, local fields, phonons or spin–orbit coupling", "program": "dft", "known_error": "In our tests on 54 crystals with direct gaps over 1.2 eV, it missed the refractive index measured below the gap by 3% on average, while Abbe numbers were about a quarter too high, and absorption near the edge was often only half the measured."}, "notes": ["If p, d or f levels of Tl form a band edge, spin–orbit coupling mixes them, which can brighten a weak or forbidden transition, though not one that parity forbids, and can shrink the spread between polarisations.", "The onsets share the error of HSE06's gap. In our tests on 150 semiconductors to which it gave 1 to 4 eV, HSE06 missed the measured gap by 0.3 eV on average, and was up to about 1 eV too narrow in ionic ones.", "Coordinates of k are in the reciprocal axes of the conventional cell.", "The remaining notes are on the crystal's structure and ground state.", "The gap in r²SCAN+rVV10 is typically 20 to 30% too narrow, by our tests."], "structure": {"cell": {"a": 18.837, "b": 4.23, "c": 8.894, "beta": 103.03}, "sites": [["K", "2a", 0, 0, 0], ["K", "4i", 0.3482, 0, 0.6636], ["Tl", "2c", 0, 0, 0.5], ["Th", "4i", 0.3344, 0, 0.1702], ["S", "4i", 0.1761, 0, 0.63], ["S", "4i", 0.1769, 0, 0.0549], ["S", "4i", 0.4772, 0, 0.234]], "relaxed_in": "r²SCAN+rVV10", "starting_structure": "a calculated one from the Alexandria database"}, "values": {"refractive_index_at_long_wavelengths": 2.25, "electronic_permittivity": 5.08, "refractive_index_at_589_nm": 2.4, "refractive_index_at_589_nm_by_polarisation": {"at 33° from c": 2.25, "along b": 2.42, "at 46° from a": 2.51}, "birefringence_at_long_wavelengths": 0.187, "birefringence_at_589_nm": 0.263, "abbe_number": null, "onset_of_direct_absorption_at_1_per_μm_eV": 3.01, "onset_above_band_gap_eV": 0.84, "onset_of_direct_absorption_at_10_per_μm_eV": 3.14, "direct_absorption_at_589_nm_per_μm": 0, "efficiency_of_an_ideal_solar_cell_0.5_μm_thick_by_direct_absorption_percent": 5.5}, "ground_state": {"method": "r²SCAN+rVV10", "program": "dft", "energy_above_hull_meV_per_atom": 45, "magnetic_order": "none"}, "notes_on_the_results": {"notes": ["Every transition is moved up by 0.42 eV, which makes the least direct gap 2.48 eV, as in HSE06. The band gap in HSE06 is 2.17 eV, and without phonons nothing is absorbed between the two.", "The transition across r²SCAN+rVV10's least direct gap, at a point near k = (0.67, 0, 0.17), is forbidden or nearly so: its Kane energy 2|p|²/m is under 0.01 eV. The first transition at that point whose mean Kane energy is 1 eV or more lies 1.67 eV higher.", "Direct absorption that is under 1 per μm, but can still matter in a thick piece, begins at the least direct gap of 2.48 eV.", "Some polarisation reaches 1 per μm at 2.79 eV, and at 3.44 eV all of them do, a spread of 0.64 eV. The first polarisation lies at 51° from c and the last at 26° from a, 78° apart. In between, the strongest absorption falls back to 1.6 per μm, at 2.98 eV.", "Up to 9 eV, the mean ε₂, smoothed by 0.1 eV, has peaks of 1.6 at 3.2 eV, 7.9 at 5.4 eV and 7.2 at 6.2 eV.", "The mean index rises by 0.1390 from 656 to 486 nm, for an Abbe number of 10.0, which doesn't count, since the crystal absorbs at or near those wavelengths.", "Sunlight (AM1.5G) offers 11.2 mA/cm² above the band gap of 2.17 eV, of which a film 500 nm thick on a mirror, with no reflection at its front, absorbs 3.2 by direct transitions. With only the radiative loss of a perfect absorber with that gap, a film's efficiency would be 5.5%. With so indirect a gap a real film also absorbs with a phonon's help, as silicon does, and could be far more efficient."]}, "run_times": {"this_property": ["HSE06 single point with band energies (12 atoms, 36 k-points, bands at 6 k-points): 47 s on 16 vCPUs (Intel Xeon).", "r²SCAN+rVV10 single point with independent-particle optics (12 atoms, 60 k-points, 30-point k-mesh for the optics, 136 bands, k·p interpolation between the k-points): 1.7 min on 4 vCPUs (Intel Xeon).", "r²SCAN+rVV10 single point with independent-particle optics (12 atoms, 60 k-points, 1 k-point for the optics, 47 empty bands): 43 s on 4 vCPUs (Intel Xeon).", "Together these used 22 vCPU-minutes."]}}